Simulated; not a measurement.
{"formula": "KPdZrF7", "space_group": "Pnna", "property": "relaxed structure and formation energy", "method": {"name": "r²SCAN", "program": "dft", "known_error": "On oxides and halides in our tests, it missed measured formation enthalpies by 0.07 eV per atom and volumes by 1% on average. Its competing phases and elements may have used any of our builds. Put on one zero, their energies agreed within 0.13 meV per atom in nine of ten, but about one magnetic run in fifty ended in another state."}, "notes": ["DFT took every step of the relaxation. No distortion of lower symmetry was looked for, except any that an order of spins or orbitals brings, so the crystal may be unstable against one.", "The hull is built from a list of measured and predicted phases of these elements, in the same method. Most of those were relaxed by a learned potential and then loosely by DFT, which in a few left the potential's cell as it was.", "In our tests the cohesive energies of 22 transition metals missed by 0.4 eV per atom on average, and a compound carries its elements' errors in proportion.", "A label such as F1 counts that element's sites, in the structure's order.", "The formation energy is relative to bcc K, fcc Pd (ferromagnetic in r²SCAN, unlike the real metal; the moments lower that metal by about 10 meV per Pd atom), ω-Zr (lower in r²SCAN than its usual form) and F₂ molecules.", "Its gap is called direct or indirect in the zone of the magnetic cell, which is twice as large as the crystal's primitive cell and folds its bands.", "r²SCAN can choose the wrong magnetic order, or give one to a crystal that really has none."], "caution": "Some of these results are doubtful; see the notes after them.", "structure": {"cell": {"a": 11.458, "b": 7.946, "c": 6.34}, "sites": [["K", "4c", 0.25, 0, 0.228], ["Pd", "4d", 0.5983, 0.25, 0.25], ["Zr", "4d", 0.9069, 0.25, 0.25], ["F", "4d", 0.0814, 0.25, 0.25], ["F", "8e", 0.0467, 0.6729, 0.0534], ["F", "8e", 0.1064, 0.511, 0.6374], ["F", "8e", 0.2459, 0.7024, 0.9344]], "relaxed_in": "r²SCAN", "before_relaxation": {"source": "a calculated one from the Materials Project", "space_group": "Pnna", "cell": {"a": 11.608, "b": 8.136, "c": 6.532}, "sites": [["K", "4c", 0.25, 0, 0.2316], ["Pd", "4d", 0.5992, 0.25, 0.25], ["Zr", "4d", 0.9079, 0.25, 0.25], ["F", "4d", 0.0824, 0.25, 0.25], ["F", "8e", 0.0459, 0.6806, 0.0517], ["F", "8e", 0.1054, 0.5108, 0.6478], ["F", "8e", 0.2452, 0.7063, 0.9333]]}}, "values": {"formation_energy_eV_per_atom": -3.094, "energy_above_hull_meV_per_atom": 20, "cohesive_energy_eV_per_atom": 4.77, "band_gap_eV": 2.25, "gap_is_direct": true, "least_direct_gap_eV": 2.25, "density_g_per_cm3": 4.25, "volume_Å3_per_atom": 14.43, "magnetic_order": "antiferromagnetic", "kind_of_order_is_decided_in_this_method": true, "net_moment_μB_per_formula_unit": 0.0, "dimensions_of_bonding": 3, "is_polar": false, "nearest_neighbours_Å": {"Zr–F": 2.0, "Pd–F": 2.17, "K–F": 2.68}, "neighbours": {"K": "10 F at 2.68 to 3.04 Å", "Pd": "6 F (4 at 2.17 and 2 at 2.20 Å) [PdF₆ octahedron, angles 69 to 106°]", "Zr": "7 F at 2.00 to 2.14 Å [ZrF₇ pentagonal bipyramid]", "F1": "1 Zr at 2.00 Å and 2 K at 2.77 Å", "F2 and F3": "1 Zr at 2.03 to 2.09 Å, 1 Pd at 2.17 to 2.20 Å (Zr–F–Pd 130 to 140°) and 1 K at 2.84 to 3.04 Å", "F4": "1 Zr at 2.14 Å, 1 Pd at 2.17 Å (Zr–F–Pd 110°) and 2 K at 2.68 and 3.01 Å"}, "shortest_distances_of_other_pairs_Å": {"Pd–Zr": 3.54, "K–K": 3.98}, "lowest_mixture_of_other_formulas": [{"formula": "KZrF5", "space_group": "P-1", "share_of_atoms": 0.7, "formation_energy_eV_per_atom": -3.844, "structure_is_from": "the Materials Project"}, {"formula": "PdF2", "space_group": "Pa-3", "share_of_atoms": 0.3, "formation_energy_eV_per_atom": -1.412, "structure_is_from": "the Materials Project"}], "energy_above_that_mixture_meV_per_atom": 20}, "notes_on_the_results": {"notes": ["Through its 6 F, Pd shares an edge with 1 Zr, and corners with 4 Zr. Through its 7 F, Zr shares an edge with 1 Pd, and corners with 4 Pd. That count leaves out K.", "Started from a learned potential's guess instead, DFT ends with 16 of the 40 atoms over 0.15 Å from the places that are given, by up to 0.40 Å for F, in a cell that is strained by up to 12%, and with other spins. That is 1728 meV higher for all 40 atoms together, or 43 meV per atom.", "The PdF₂ in the mixture lies 2 meV per atom below its usual form, which is in space group P4_2/mnm (COD 2310524).", "Another structure of this formula, one from the Materials Project in space group Pnna too but with its atoms arranged differently, lies 43 meV per atom above the crystal.", "Without a U, the gap in r²SCAN of a compound with moments on an open d shell can be several times too narrow."]}, "run_times": {"relaxation_and_ground_state": ["The learned potential PET-MAD, first guess at the structure, which DFT may not use (40 atoms): 28 s on 4 vCPUs (AMD EPYC).", "r²SCAN single point, 18 runs: from 11 s (40 atoms, 16 k-points, spin-polarised, light settings) to 80 s (80 atoms, 36 k-points, spin-polarised) on 16 vCPUs (AMD EPYC), summing to 7.5 min.", "r²SCAN single point (40 atoms, 18 k-points, light settings): 19 s on 4 vCPUs (AMD EPYC).", "r²SCAN relaxation, 3 runs (40 atoms): from 19 s (24 k-points, 6 steps) to 25 s (12 k-points, spin-polarised, 7 steps) on 16 vCPUs (AMD EPYC), summing to 64 s.", "r²SCAN single point with band energies, 3 runs (80 atoms, 36 k-points, spin-polarised): from 75 s (bands at 10 k-points) to 1.8 min (bands at 33 k-points) on 16 vCPUs (AMD EPYC), summing to 4.4 min.", "Together these used 3.5 vCPU-hours."]}}